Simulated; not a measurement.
{"formula": "Ba3AlP3", "space_group": "Cmce", "property": "Seebeck coefficient against doping and temperature", "of": {"carriers": "electrons"}, "method": {"name": "Boltzmann equation at a constant relaxation time, on HSE06's bands with spin–orbit coupling, as our own script fitted them to its levels and r²SCAN's", "program": "The DFT code and BoltzTraP2 26.3.1", "known_error": "In our tests on 16 doped crystals with gaps under 1 eV in r²SCAN, it missed 66 measured coefficients by 20 μV/K in the median, and nine in ten by under 70. Our checks add no k-points between the lines that a note describes, so a value can occasionally be off by several times what they show, above all where many bands cross near an edge, as in a supercell."}, "notes": ["Each mass is that of one parabolic band with as many electrons and the same conductivity or Seebeck coefficient.", "The values without an axis are for grains of all orientations side by side.", "While one sign of carrier conducts, the coefficient depends on how the relaxation time changes with energy, and not on its length. The second set of values has scattering in proportion to the density of states, which in doped crystals missed measurements by more, nearly always falling short, and sometimes had the wrong sign.", "The highest power factor is sought among the dopings of 10¹⁷ to 10²¹ per cm³ that give the coefficient the carriers' own sign, and leave the Fermi level within 0.5 eV of the gap.", "Doping only moves the Fermi level in the static crystal's bands, which is crude at 10²¹ per cm³. Phonon drag and polarons are left out, and whether the crystal can be so doped or so heated isn't calculated."], "caution": "The crystal's structure or ground state is in some doubt; see the notes after the results.", "values": {"net_doping_per_cm3": [1e+18, 1e+19, 1e+20, 1e+21], "seebeck_coefficient_microvolt_per_K": {"300 K": [-458, -263, -100, -30], "600 K": [-549, -352, -168, -56], "900 K": [-603, -408, -218, -79]}, "seebeck_coefficient_with_scattering_by_density_of_states_microvolt_per_K": {"300 K": [-410, -218, -61, 16], "600 K": [-494, -298, -116, -5], "900 K": [-544, -347, -158, -23]}, "seebeck_coefficient_by_axis_microvolt_per_K": {"a": {"300 K": [-450, -255, -85, -42], "600 K": [-525, -328, -138, -62], "900 K": [-572, -376, -184, -78]}, "b": {"300 K": [-473, -279, -115, -39], "600 K": [-574, -377, -192, -74], "900 K": [-632, -438, -247, -102]}, "c": {"300 K": [-455, -260, -98, -19], "600 K": [-546, -350, -166, -36], "900 K": [-597, -401, -210, -56]}}, "conductivity_over_relaxation_time_1e18_per_ohm_m_s": {"300 K": [0.039, 0.38, 3.6, 22], "600 K": [0.035, 0.35, 3.3, 22], "900 K": [0.031, 0.31, 3.0, 21]}, "conductivity_over_relaxation_time_by_axis_1e18_per_ohm_m_s": {"a": {"300 K": [0.029, 0.28, 2.4, 6.7], "600 K": [0.023, 0.23, 2.0, 7.6], "900 K": [0.018, 0.18, 1.6, 7.7]}, "b": {"300 K": [0.026, 0.27, 2.8, 28], "600 K": [0.028, 0.28, 2.9, 28], "900 K": [0.029, 0.29, 2.9, 27]}, "c": {"300 K": [0.061, 0.6, 5.5, 32], "600 K": [0.054, 0.54, 5.1, 30], "900 K": [0.048, 0.47, 4.5, 28]}}, "undoped_seebeck_coefficient_microvolt_per_K": {"600 K": -250, "900 K": -234}, "undoped_seebeck_coefficient_with_scattering_by_density_of_states_microvolt_per_K": {"600 K": -866, "900 K": -622}, "undoped_seebeck_coefficient_by_axis_microvolt_per_K": {"a": {"600 K": -858, "900 K": -577}, "b": {"600 K": 206, "900 K": 3}, "c": {"600 K": -409, "900 K": -321}}, "undoped_conductivity_over_relaxation_time_1e18_per_ohm_m_s": {"600 K": 1.8e-05, "900 K": 0.0022}, "undoped_conductivity_over_relaxation_time_by_axis_1e18_per_ohm_m_s": {"a": {"600 K": 8.6e-06, "900 K": 0.00098}, "b": {"600 K": 2.1e-05, "900 K": 0.0026}, "c": {"600 K": 2.6e-05, "900 K": 0.0031}}, "undoped_carriers_of_each_sign_per_cm3": {"600 K": 320000000000000.0, "900 K": 4.7e+16}, "fermi_level_above_the_conduction_band_bottom_eV": {"300 K": [-0.07, -0.01, 0.09, 0.37], "600 K": [-0.2, -0.08, 0.07, 0.36], "900 K": [-0.36, -0.18, 0.02, 0.34]}, "conductivity_mass_in_electron_masses": {"300 K": [0.73, 0.74, 0.78, 1.3], "600 K": [0.8, 0.81, 0.85, 1.3], "900 K": [0.9, 0.9, 0.95, 1.3]}, "seebeck_mass_in_electron_masses": {"300 K": [0.76, 0.76, 0.77, 0.99], "600 K": [0.77, 0.77, 0.78, 0.94], "900 K": [0.79, 0.79, 0.8, 0.91]}, "highest_power_factor_over_relaxation_time_1e10_W_per_m_K2_s": {"300 K": 3.7, "600 K": 9.5, "900 K": 16}, "doping_at_that_power_factor_per_cm3": {"300 K": 5e+19, "600 K": 1e+20, "900 K": 3e+20}, "seebeck_coefficient_at_that_power_factor_microvolt_per_K": {"300 K": -136, "600 K": -149, "900 K": -151}, "gap_of_these_bands_eV": 1.31}, "structure": {"cell": {"a": 19.324, "b": 6.753, "c": 12.98}, "sites": [["Ba", "8f", 0, 0.1619, 0.1561], ["Ba", "16g", 0.1759, 0.1831, 0.8699], ["Al", "8d", 0.4183, 0, 0], ["P", "8f", 0, 0.2032, 0.4081], ["P", "16g", 0.155, 0.1849, 0.6172]], "relaxed_in": "r²SCAN+rVV10", "starting_structure": "a measured one from the Crystallography Open Database"}, "ground_state": {"method": "r²SCAN+rVV10", "program": "dft", "energy_above_hull_meV_per_atom": 0, "magnetic_order": "none"}, "notes_on_the_results": {"notes": ["The bands are r²SCAN's, corrected by a fit to HSE06's own levels at 34 k-points. Near the edges the fit misses a point that is left out of it by about 4 meV, on average.", "The bands have a gap of 1.31 eV, against a gap of 0.94 eV in r²SCAN with spin–orbit coupling.", "The sums count the calculated bands' states within 1.2 eV of the band edges, with BoltzTraP2's limit on the Fermi function's argument (fd._FD_XMAX) set to 60. For the second set, our script finds the mean squared velocity at each energy in bins of 0.005 meV, on up to eight randomly shifted k-meshes.", "BoltzTraP2 interpolated the bands from 414 k-points that symmetry leaves distinct, and misses further points near the edges by about 1 meV. The crystal's lattice planes lie up to 13.0 Å apart, so each k-point near a band edge was put on a line of 16 across the zone, at right angles to those planes. As a check, the sums were repeated with lines of half as many, and with a Fourier series that is smoother from one line to the next, each time with other random shifts. That changes the given tables of Seebeck coefficients and conductivities by 3% or less, with a coefficient's size taken as at least 86 μV/K and at most 500.", "The undoped values hang on the gap, and the coefficient above all on the assumption that electrons and holes have the same relaxation time. At 600 and 900 K they hold only for a perfect crystal, since a real one's defects can outnumber so few carriers. At 300 K so few carriers cross the gap that they aren't given.", "The remaining notes are on the crystal's structure and ground state.", "At its size, the gap in r²SCAN+rVV10 is typically 20 to 40% too narrow, by our tests, and can be under half the real one."]}, "run_times": {"this_property": ["r²SCAN single point (28 atoms, 12 k-points): 23 s on 4 vCPUs (Intel Xeon).", "r²SCAN single point (28 atoms, 48 k-points): 13 s on 16 vCPUs (AMD EPYC).", "r²SCAN single point with band energies, 2 runs (28 atoms, 45 k-points): 12 s (bands at 8 k-points) and 23 s (bands at 49 k-points) on 16 vCPUs (AMD EPYC).", "r²SCAN+SOC single point with band energies, 4 runs (28 atoms, 45 k-points): from 28 s (bands at 4 k-points) to 1.9 min (bands at 61 k-points) on 16 vCPUs (AMD EPYC), summing to 4.7 min.", "Gaussian-process model of a hybrid's correction to the bands, 3 runs: 1 to 2 s each on 4 vCPUs (AMD EPYC), summing to 4 s.", "HSE06+SOC single point with band energies, 4 runs (28 atoms, 6 k-points, light settings): from 2.1 min (bands at 6 k-points) to 3.0 min (bands at 9 k-points) on 32 vCPUs (AMD EPYC), summing to 10 min.", "r²SCAN+SOC single point with band energies, 5 runs (28 atoms, 45 k-points): from 4.7 min to 5.8 min (both of those: bands at 65 k-points) on 16 vCPUs (Intel Xeon), summing to 26 min.", "BoltzTraP2, band interpolation and Boltzmann transport, 3 runs (28 atoms, 23 bands): from 10 s (215 irreducible k-points) to 11 s (414 irreducible k-points) on 4 vCPUs (Intel Xeon), summing to 32 s.", "Together these used 14 vCPU-hours."]}}